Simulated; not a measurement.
{"formula": "AgTaO3", "space_group": "Cmcm", "property": "Seebeck coefficient against doping and temperature", "of": {"carriers": "electrons"}, "method": {"name": "Boltzmann equation at a constant relaxation time, on HSE06's bands with spin–orbit coupling, as our own script fitted them to its levels and r²SCAN's", "program": "The DFT code and BoltzTraP2 26.3.1", "known_error": "In our only tests with gaps over 1 eV in r²SCAN, on three oxides and TiCoSb, whose gaps reach 2.2 eV, it fell short of all 14 measured coefficients, typically by a third."}, "notes": ["BoltzTraP2 interpolated the bands from 381 k-points that symmetry leaves distinct, and misses further points near the edges by about 2 meV.", "Each mass is that of one parabolic band with as many electrons and the same conductivity or Seebeck coefficient.", "The values without an axis are for grains of all orientations side by side.", "While one sign of carrier conducts, the coefficient depends on how the relaxation time changes with energy, and not on its length. The second set of values has scattering in proportion to the density of states, which in doped crystals missed measurements by more, nearly always falling short, and sometimes had the wrong sign.", "Doping only moves the Fermi level in the static crystal's bands, which is crude at 10²¹ per cm³. Phonon drag and polarons are left out, and whether the crystal can be so doped or so heated isn't calculated.", "The remaining notes are on the crystal's structure and ground state.", "r²SCAN puts Cu's and Ag's filled d levels too high, so such a compound's gap is typically 0.8 to 1.5 eV too narrow, and can close."], "structure": {"cell": {"a": 7.813, "b": 7.874, "c": 7.878}, "sites": [["Ag", "4c", 0, 0.0039, 0.25], ["Ag", "4c", 0, 0.5056, 0.25], ["Ta", "8d", 0.25, 0.25, 0], ["O", "8e", 0.2136, 0, 0], ["O", "8f", 0, 0.2845, 0.0337], ["O", "8g", 0.216, 0.7445, 0.25]], "relaxed_in": "r²SCAN", "starting_structure": "a calculated one from the Open Quantum Materials Database"}, "values": {"net_doping_per_cm3": [1e+18, 1e+19, 1e+20, 1e+21], "seebeck_coefficient_microvolt_per_K": {"300 K": [-510, -319, -168, -65], "600 K": [-655, -458, -271, -111], "900 K": [-717, -519, -324, -143]}, "seebeck_coefficient_with_scattering_by_density_of_states_microvolt_per_K": {"300 K": [-414, -221, -66, -50], "600 K": [-541, -345, -169, -83], "900 K": [-627, -430, -243, -112]}, "seebeck_coefficient_by_axis_microvolt_per_K": {"a": {"300 K": [-655, -465, -295, -88], "600 K": [-754, -556, -352, -136], "900 K": [-775, -576, -376, -166]}, "b": {"300 K": [-500, -307, -154, -60], "600 K": [-637, -441, -255, -104], "900 K": [-703, -506, -312, -137]}, "c": {"300 K": [-508, -316, -162, -57], "600 K": [-643, -446, -259, -101], "900 K": [-704, -506, -312, -134]}}, "conductivity_over_relaxation_time_1e18_per_ohm_m_s": {"300 K": [0.059, 0.59, 5.6, 50], "600 K": [0.054, 0.54, 5.3, 49], "900 K": [0.051, 0.5, 5.0, 47]}, "conductivity_over_relaxation_time_by_axis_1e18_per_ohm_m_s": {"a": {"300 K": [0.0079, 0.083, 1.3, 35], "600 K": [0.021, 0.21, 2.4, 35], "900 K": [0.028, 0.29, 3.0, 35]}, "b": {"300 K": [0.087, 0.86, 7.7, 56], "600 K": [0.069, 0.69, 6.6, 54], "900 K": [0.06, 0.6, 5.9, 52]}, "c": {"300 K": [0.084, 0.83, 7.8, 60], "600 K": [0.071, 0.71, 6.9, 57], "900 K": [0.063, 0.63, 6.2, 54]}}, "fermi_level_above_the_conduction_band_bottom_eV": {"300 K": [-0.08, -0.02, 0.06, 0.21], "600 K": [-0.24, -0.12, 0.01, 0.2], "900 K": [-0.42, -0.24, -0.06, 0.18]}, "conductivity_mass_in_electron_masses": {"300 K": [0.47, 0.48, 0.5, 0.56], "600 K": [0.52, 0.52, 0.53, 0.58], "900 K": [0.56, 0.56, 0.56, 0.6]}, "seebeck_mass_in_electron_masses": {"300 K": [1.1, 1.2, 1.6, 2.2], "600 K": [1.7, 1.8, 1.9, 2.0], "900 K": [1.9, 1.9, 1.9, 1.9]}, "highest_power_factor_over_relaxation_time_1e10_W_per_m_K2_s": {"300 K": 25, "600 K": 63, "900 K": 97}, "doping_at_that_power_factor_per_cm3": {"300 K": 5e+20, "600 K": 6e+20, "900 K": 8e+20}, "seebeck_coefficient_at_that_power_factor_microvolt_per_K": {"300 K": -96, "600 K": -142, "900 K": -158}, "with_a_coefficient_of_at_least_100_microvolt_per_K": {"highest_power_factor_over_relaxation_time_1e10_W_per_m_K2_s": {"300 K": 25}, "doping_at_that_power_factor_per_cm3": {"300 K": 5e+20}, "seebeck_coefficient_at_that_power_factor_microvolt_per_K": {"300 K": -101}}, "gap_of_these_bands_eV": 3.2}, "ground_state": {"method": "r²SCAN", "program": "dft", "energy_above_hull_meV_per_atom": 0, "magnetic_order": "none"}, "notes_on_the_results": {"notes": ["The bands are r²SCAN's, corrected by a fit to HSE06's own levels at 38 k-points. Near the edges the fit misses a point that is left out of it by about 6 meV, on average.", "The bands have a gap of 3.20 eV, against a gap of 2.08 eV in r²SCAN with spin–orbit coupling.", "Within 0.3 eV of their bottom, the conduction bands have minima at the zone-boundary point k = (0, 1, 0) (one valley), at Γ (one valley, 0.06 eV higher), at Γ (one valley, 0.10 eV higher), at Γ (one valley, 0.14 eV higher) and further off at other points. Here k is in the reciprocal axes of the conventional cell. Valleys with a barrier of under 15 meV between them count as one.", "The highest power factor is sought among the dopings of 10¹⁷ to 10²¹ per cm³ that give the coefficient the carriers' own sign, and leave the Fermi level within 0.5 eV of the gap. At 300 K its coefficient is under 100 μV/K in size, so the carriers' own conduction of heat would leave a poor thermoelectric."]}, "run_times": {"this_property": ["r²SCAN+SOC single point with band energies, 10 runs (20 atoms, 32 k-points): from 11 s (bands at 4 k-points) to 38 s (bands at 62 k-points) on 16 vCPUs (AMD EPYC), summing to 4.8 min.", "Gaussian-process model of a hybrid's correction to the bands, 3 runs: 3 to 4 s each on 4 vCPUs (AMD EPYC), summing to 11 s.", "HSE06+SOC single point with band energies, 5 runs (20 atoms, 3×3×3 k-mesh, bands at 6 k-points, light settings): 71 s to 1.8 min each on 32 vCPUs, summing to 7.0 min.", "BoltzTraP2, band interpolation and Boltzmann transport (20 atoms, 18 bands, 381 irreducible k-points): 7 s on 4 vCPUs (AMD EPYC).", "BoltzTraP2, band interpolation and search for valleys (20 atoms, 18 bands, 381 irreducible k-points): 4 s on 4 vCPUs (AMD EPYC).", "Together these used 5.0 vCPU-hours."]}}